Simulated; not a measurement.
{"formula": "ZnS", "space_group": "P3m1", "property": "orbital make-up of the electronic states", "method": {"name": "r²SCAN, with Löwdin's projections of the states", "program": "our DFT code", "known_error": "In our tests on 61 crystals, our DFT code and VASP agreed within 0.05 eV on a centre and 1 point on a share nine times in ten, but another choice of orbitals often changes a share by 10 to 60% of itself, and typically moves a centre by 0.1 eV, or by 0.3 for an early metal's d and 0.7 for a metal's p."}, "notes": ["Our DFT code projects the states on free atoms' orbitals, made orthogonal by Löwdin's method, and our own script averages over energy, so counts and shares are approximate.", "A shell's centre is the mean energy of the middle 80% of its filled states, over all its element's atoms, and its marks are the means around their 10% and 90% points. Its count includes its share of the bonds, so a formally empty shell has one too.", "In our tests against measurement (in arXiv:1505.05245 and arXiv:2007.11150), r²SCAN put the d states of Zn and Cd 1.6 to 3.2 eV too high.", "Energies are from the valence-band top, and states are counted down to −17 eV. A shell may have gaps between its marks, so its centre is a mean and needn't be a level. Weight in a distant band can pull a mark far out, and the centre too.", "The shares of the highest filled and the lowest empty state are means over any states that are degenerate with them. Those within 0.3 eV can differ, since a flatter band nearby can outweigh that state.", "The remaining notes are on the crystal's structure and ground state.", "The gap in r²SCAN is typically 20 to 30% too narrow, by our tests."], "caution": "Some of these results are doubtful; see the notes after them.", "values": {"filled_shells": {"Zn 3d": {"electrons_per_atom": 10.0, "centre_eV": -6.13, "lower_mark_eV": -6.5, "upper_mark_eV": -5.2}, "S 3p": {"electrons_per_atom": 5.2, "centre_eV": -2.63, "lower_mark_eV": -5.8, "upper_mark_eV": -0.9}}, "shares_within_0.3_eV_of_the_valence_band_top_percent": {"S 3p": 88, "Zn 3d": 10, "the rest": 2}, "shares_within_0.3_eV_of_the_conduction_band_bottom_percent": {"S 3p": 5, "the rest": 95}, "shares_of_the_highest_filled_state_percent": {"S 3p": 89, "Zn 3d": 10, "the rest": 1}, "shares_of_the_lowest_empty_state_percent": {"the rest": 100}}, "structure": {"cell": {"a": 3.81, "c": 74.755}, "sites": [["Zn", "1a", 0, 0, 0], ["Zn", "1a", 0, 0, 0.0834], ["Zn", "1a", 0, 0, 0.1667], ["Zn", "1a", 0, 0, 0.2501], ["Zn", "1a", 0, 0, 0.375], ["Zn", "1a", 0, 0, 0.4584], ["Zn", "1a", 0, 0, 0.625], ["Zn", "1a", 0, 0, 0.7084], ["Zn", "1a", 0, 0, 0.8751], ["Zn", "1b", "1/3", "2/3", 0.0417], ["Zn", "1b", "1/3", "2/3", 0.2084], ["Zn", "1b", "1/3", "2/3", 0.3334], ["Zn", "1b", "1/3", "2/3", 0.5], ["Zn", "1b", "1/3", "2/3", 0.5834], ["Zn", "1b", "1/3", "2/3", 0.75], ["Zn", "1b", "1/3", "2/3", 0.8334], ["Zn", "1b", "1/3", "2/3", 0.9168], ["Zn", "1c", "2/3", "1/3", 0.1251], ["Zn", "1c", "2/3", "1/3", 0.2917], ["Zn", "1c", "2/3", "1/3", 0.4167], ["Zn", "1c", "2/3", "1/3", 0.5417], ["Zn", "1c", "2/3", "1/3", 0.6667], ["Zn", "1c", "2/3", "1/3", 0.7917], ["Zn", "1c", "2/3", "1/3", 0.9584], ["S", "1a", 0, 0, 0.0312], ["S", "1a", 0, 0, 0.1146], ["S", "1a", 0, 0, 0.198], ["S", "1a", 0, 0, 0.2813], ["S", "1a", 0, 0, 0.4062], ["S", "1a", 0, 0, 0.4896], ["S", "1a", 0, 0, 0.6562], ["S", "1a", 0, 0, 0.7396], ["S", "1a", 0, 0, 0.9063], ["S", "1b", "1/3", "2/3", 0.073], ["S", "1b", "1/3", "2/3", 0.2397], ["S", "1b", "1/3", "2/3", 0.3646], ["S", "1b", "1/3", "2/3", 0.5312], ["S", "1b", "1/3", "2/3", 0.6146], ["S", "1b", "1/3", "2/3", 0.7812], ["S", "1b", "1/3", "2/3", 0.8646], ["S", "1b", "1/3", "2/3", 0.948], ["S", "1c", "2/3", "1/3", 0.1563], ["S", "1c", "2/3", "1/3", 0.323], ["S", "1c", "2/3", "1/3", 0.448], ["S", "1c", "2/3", "1/3", 0.573], ["S", "1c", "2/3", "1/3", 0.698], ["S", "1c", "2/3", "1/3", 0.823], ["S", "1c", "2/3", "1/3", 0.9896]], "relaxed_in": "r²SCAN", "starting_structure": "a calculated one from the Materials Project"}, "ground_state": {"method": "r²SCAN", "program": "our DFT code", "energy_above_hull_meV_per_atom": 0, "magnetic_order": "none"}, "notes_on_the_results": {"notes": ["The rest of the states lies in shells that aren't named, such as most elements' outer s, or in no orbital, as between the atoms. At the conduction-band bottom it is so large that the named shells are a poor description. Most metals' empty p shells aren't projected on, so their neighbours' counts and shares take in part of that weight."]}, "run_times": {"this_property": ["Our DFT code, r²SCAN single point with density of states (48 atoms, 192 k-points, 867-point k-mesh for the density of states): 18 min on 16 vCPUs (Intel Xeon)."]}}